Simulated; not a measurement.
{"formula": "MoFe2B", "space_group": "Cmcm", "property": "Bader charges", "method": {"name": "r²SCAN, with Bader's analysis of the density", "program": "our DFT code", "known_error": "In our tests on over 100 crystals, our DFT code's and VASP's mean charges of an element differed by 0.01 e in the median, and by about 0.3 e at most, in perchlorates, where our DFT code's match a calculation with all the electrons."}, "notes": ["A Bader charge is not an oxidation state: in a salt it's usually smaller, and in an alloy it also counts how the atoms share the space.", "Our own script averages the atoms' charges, and gives any maximum of the density on a bond between two like atoms of a non-metal or metalloid to those atoms.", "Electrons between the atoms, as in an electride, count as an atom's unless the density has a maximum there.", "The remaining notes are on the crystal's structure and ground state.", "r²SCAN puts the magnetic metals Cr, Fe and Co too low in energy beside many of their compounds, so one that has been made can seem unstable, most of all where that element is among its competing phases.", "r²SCAN can give a metal moments that are too large, or that the real one lacks, and can choose the wrong order."], "structure": {"cell": {"a": 3.027, "b": 8.513, "c": 6.64}, "sites": [["Mo", "4c", 0, 0.0575, 0.25], ["Fe", "8f", 0, 0.3532, 0.0532], ["B", "4c", 0, 0.7683, 0.25]], "relaxed_in": "r²SCAN", "starting_structure": "a calculated one from the Alexandria database"}, "values": {"mean_charges_e": {"Mo": 0.63, "Fe": 0.12, "B": -0.88}, "mean_basin_volumes_Å3": {"Mo": 13.5, "Fe": 10.3, "B": 8.7}}, "ground_state": {"method": "r²SCAN", "program": "our DFT code", "energy_above_hull_meV_per_atom": 93, "magnetic_order": "antiferromagnetic"}, "run_times": {"this_property": ["Our DFT code, r²SCAN single point with Bader charges (16 atoms, 540 k-points, spin-polarised): 37 s on 16 vCPUs (AMD EPYC)."]}}